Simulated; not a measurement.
{"formula": "Sc6MoO12", "space_group": "R-3", "property": "Seebeck coefficient against doping and temperature", "of": {"carriers": "electrons"}, "method": {"name": "Boltzmann equation at a constant relaxation time, on r²SCAN's bands with spin–orbit coupling", "program": "The DFT code and BoltzTraP2 26.3.1"}, "notes": ["BoltzTraP2 interpolated the bands from 139 k-points that symmetry leaves distinct, and misses further points near the edges by about 1 meV.", "Each mass is that of one parabolic band with as many electrons and the same conductivity or Seebeck coefficient.", "The values without an axis are for grains of all orientations side by side.", "While one sign of carrier conducts, the coefficient depends on how the relaxation time changes with energy, and not on its length. The second set of values has scattering in proportion to the density of states, which in doped crystals missed measurements by more, nearly always falling short, and sometimes had the wrong sign.", "Doping only moves the Fermi level in the static crystal's bands, which is crude at 10²¹ per cm³. Phonon drag and polarons are left out, and whether the crystal can be so doped or so heated isn't calculated.", "The remaining notes are on the crystal's structure and ground state.", "The gap in r²SCAN is typically 20 to 30% too narrow, by our tests."], "caution": "Some of these results are doubtful; see the notes after them.", "structure": {"cell": {"a": 9.228, "c": 8.729}, "sites": [["Sc", "18f", 0.0336, 0.2504, 0.6391], ["Mo", "3a", 0, 0, 0], ["O", "18f", 0.0251, 0.185, 0.8798], ["O", "18f", 0.0245, 0.217, 0.3946]], "relaxed_in": "r²SCAN", "starting_structure": "a calculated one from the Alexandria database"}, "values": {"net_doping_per_cm3": [1e+18, 1e+19, 1e+20, 1e+21], "seebeck_coefficient_microvolt_per_K": {"300 K": [-746, -548, -349, -146], "600 K": [-793, -594, -396, -196], "900 K": [-827, -629, -430, -232]}, "seebeck_coefficient_with_scattering_by_density_of_states_microvolt_per_K": {"300 K": [-726, -527, -328, -126], "600 K": [-783, -584, -386, -187], "900 K": [-826, -627, -429, -232]}, "seebeck_coefficient_by_axis_microvolt_per_K": {"a": {"300 K": [-749, -551, -352, -152], "600 K": [-822, -623, -425, -230], "900 K": [-868, -670, -471, -276]}, "c": {"300 K": [-746, -547, -348, -144], "600 K": [-782, -584, -385, -182], "900 K": [-808, -610, -411, -210]}}, "conductivity_over_relaxation_time_1e18_per_ohm_m_s": {"300 K": [0.0034, 0.034, 0.33, 2.8], "600 K": [0.0018, 0.017, 0.17, 1.5], "900 K": [0.0012, 0.012, 0.12, 1.1]}, "conductivity_over_relaxation_time_by_axis_1e18_per_ohm_m_s": {"a": {"300 K": [0.0012, 0.012, 0.12, 1.0], "600 K": [0.00069, 0.0069, 0.069, 0.63], "900 K": [0.00056, 0.0056, 0.056, 0.53]}, "c": {"300 K": [0.0077, 0.077, 0.76, 6.5], "600 K": [0.0039, 0.039, 0.38, 3.4], "900 K": [0.0024, 0.024, 0.24, 2.2]}}, "fermi_level_above_the_conduction_band_bottom_eV": {"300 K": [-0.18, -0.12, -0.06, 0.0], "600 K": [-0.41, -0.29, -0.17, -0.05], "900 K": [-0.66, -0.48, -0.3, -0.11]}, "conductivity_mass_in_electron_masses": {"300 K": [8.4, 8.4, 8.5, 9.9], "600 K": [16, 16, 16, 18], "900 K": [24, 24, 24, 26]}, "seebeck_mass_in_electron_masses": {"300 K": [7.1, 7.1, 7.0, 5.9], "600 K": [5.1, 5.1, 5.0, 4.6], "900 K": [4.4, 4.4, 4.4, 4.2]}, "highest_power_factor_over_relaxation_time_1e10_W_per_m_K2_s": {"300 K": 6.7, "600 K": 5.9, "900 K": 5.8}, "doping_at_that_power_factor_per_cm3": {"300 K": 6e+20, "600 K": 1e+21, "900 K": 1e+21}, "seebeck_coefficient_at_that_power_factor_microvolt_per_K": {"300 K": -194, "600 K": -199, "900 K": -232}, "gap_of_these_bands_eV": 2.8}, "ground_state": {"method": "r²SCAN", "program": "dft", "energy_above_hull_meV_per_atom": 9, "magnetic_order": "none"}, "notes_on_the_results": {"notes": ["The electrons are so heavy that they may hop rather than move in bands, which the calculation assumes.", "The bands have a gap of 2.80 eV, against a gap of 2.81 eV without spin–orbit coupling.", "Within 0.3 eV of their bottom, the conduction bands have minima at the zone-boundary point k = (0.5, 0.5, 0) (one valley), at Γ (one valley, 0.13 eV higher) and at Γ (one valley, 0.25 eV higher). Here k is in the reciprocal axes of the conventional cell. Valleys with a barrier of under 15 meV between them count as one.", "The highest power factor is sought among the dopings of 10¹⁷ to 10²¹ per cm³ that give the coefficient the carriers' own sign, and leave the Fermi level within 0.5 eV of the gap. At 900 K it is still rising at one of those limits."], "on_the_method": {"known_error": "In our only tests with gaps over 1 eV in r²SCAN, on three oxides and TiCoSb, whose gaps reach 2.2 eV, it fell short of all 14 measured coefficients, typically by a third."}}, "run_times": {"this_property": ["r²SCAN+SOC single point with band energies, 3 runs (19 atoms, 54 k-points): from 16 s (bands at 15 k-points) to 54 s (bands at 132 k-points) on 16 vCPUs (AMD EPYC), summing to 90 s.", "BoltzTraP2, band interpolation and Boltzmann transport (19 atoms, 15 bands, 139 irreducible k-points): 4 s on 4 vCPUs (AMD EPYC).", "BoltzTraP2, band interpolation and search for valleys (19 atoms, 15 bands, 139 irreducible k-points): 2 s on 4 vCPUs (AMD EPYC).", "Together these used 24 vCPU-minutes."]}}